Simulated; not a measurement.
{"series": "The resistance of the (10-11)[1-210] symmetric tilt boundary in hcp conductors", "what_changes": "the conductor, and with it any crystal structure and the boundary's lowest form, such as which element lies on its plane", "about": "These values are gathered from the members' own records, and the series may have further members that aren't given here. A pair of members is compared in the methods that have both. The methods disagree on it if two put it in opposite orders, each by more than any stated margin, and it's otherwise too close to tell if one is within that margin. Signs are counted likewise. A percentage is null where the mean size is within the margin. Agreement between methods doesn't show that they're right.", "quantities": [{"quantity": "the specific resistance at 300 K, in fΩ m²", "methods_and_checks": [{"for": ["Co (hcp)"], "about": "The resistance leaves out the perfect crystals' ballistic one. In a magnet each spin's resistance is found alone, and the two are combined in parallel. This method missed its lab check. As a share of what measured polycrystals show for each boundary crossed, which is itself uncertain by up to twofold, the median resistance of clean coincidence boundaries was about 90% in Al, 20% in Cu and 20% in Ni. Against less certain measurements it was about 50% in Au and 80% in Mo. Aluminium's coherent twin resisted 9 times as much as in its one measurement, in each of two programs. Earlier studies by this method missed too, as real boundaries in bulk metals resisted more than the calculated ones."}, {"for": ["Hf (hcp)", "Os (hcp)", "Re (hcp)"], "about": "Landauer transmission from plane-wave DFT, in r²SCAN, PBEsol, LAK (the meta-GGA of Lebeda, Aschebrock and Kümmel) and PBEsol+SOC (with spin–orbit coupling), across one flat, ordered boundary that r²SCAN relaxed from potentials' proposals. The resistance leaves out the perfect crystals' ballistic one. This method missed its lab check. As a share of what measured polycrystals show for each boundary crossed, which is itself uncertain by up to twofold, the median resistance of clean coincidence boundaries was about 90% in Al, 20% in Cu and 20% in Ni. Against less certain measurements it was about 50% in Au and 80% in Mo. Aluminium's coherent twin resisted 9 times as much as in its one measurement, in each of two programs. Earlier studies by this method missed too, as real boundaries in bulk metals resisted more than the calculated ones."}, {"for": ["Ru (hcp)", "Ti (hcp)", "Zr (hcp)"], "about": "Landauer transmission from plane-wave DFT, in r²SCAN, PBEsol and LAK (the meta-GGA of Lebeda, Aschebrock and Kümmel), across one flat, ordered boundary that r²SCAN relaxed from potentials' proposals. The resistance leaves out the perfect crystals' ballistic one. This method missed its lab check. As a share of what measured polycrystals show for each boundary crossed, which is itself uncertain by up to twofold, the median resistance of clean coincidence boundaries was about 90% in Al, 20% in Cu and 20% in Ni. Against less certain measurements it was about 50% in Au and 80% in Mo. Aluminium's coherent twin resisted 9 times as much as in its one measurement, in each of two programs. Earlier studies by this method missed too, as real boundaries in bulk metals resisted more than the calculated ones."}], "members": [{"member": "Co (hcp)"}, {"member": "Hf (hcp)", "r²SCAN": 1.81, "PBEsol": 1.84, "LAK": 1.69, "PBEsol+SOC": 1.93}, {"member": "Os (hcp)", "r²SCAN": 0.354, "PBEsol": 0.35, "LAK": 0.362, "PBEsol+SOC": 0.389}, {"member": "Re (hcp)", "note": "In the transmission's longer slab r²SCAN leaves a force of 0.11 eV/Å on a relaxed atom.", "r²SCAN": 0.633, "PBEsol": 0.608, "LAK": 0.691, "PBEsol+SOC": 0.776}, {"member": "Ru (hcp)", "r²SCAN": 0.284, "PBEsol": 0.283, "LAK": 0.287}, {"member": "Ti (hcp)", "r²SCAN": 1.92, "PBEsol": 1.83, "LAK": 1.92}, {"member": "Zr (hcp)", "r²SCAN": 2.57, "PBEsol": 2.37, "LAK": 2.63}]}]}